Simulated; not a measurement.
{"step": "SiF* → F* + Si*", "face": "C54-TiSi₂(111)", "about": "Part of a network of reactions for the thermal atomic layer deposition of TiSi2 on itself. The slab was cut from the crystal at rev-vdW-DF2's lattice (a = 4.805, b = 8.267, c = 8.541 Å), and is 6.9 Å thick, with its lowest 42% of atoms held and Si outermost. In rev-vdW-DF2 it had the lowest surface energy of 26 endings of 9 low-index faces that aren't polar, each in its smallest cell, at chemical potentials midway between those of the film's equilibria with its two neighbouring solids. In rev-vdW-DF2's tests of this slab with Cl, CO and an adatom, a finer k-mesh than the energies' moved an energy of adsorption by up to 0.01 eV (1.1%), a wider cell (where the site was the same) by 0.006 eV (0.5%), and more held layers by 0.04 eV (3.5%), where the percentages are of those energies' mean size. The film is taken to be this form of the crystal, though it may grow in another, or be amorphous.", "method": "Plane-wave PAW DFT in our DFT code. rev-vdW-DF2 made the structures and vibrations, from starts that learned potentials proposed, and r²SCAN+rVV10, optB88-vdW and RPBE are single points on those structures. optB88-vdW is close kin to rev-vdW-DF2, so their agreement shows little, and RPBE has no dispersion, so it binds large fragments too weakly. A star marks what is adsorbed. Each fragment is alone in its cell on a clean face, where a film that grows is crowded and rough. Energies are electronic, with no zero-point energy unless they say so. The slab is Ti24Si48, with its lowest 30 atoms held, in a cell of 1.36 nm² by 22.5 Å, with a dipole correction. Its k-mesh is 2×2 shifted for structures and 3×3 for energies, which are extrapolated from a Gaussian smearing of 0.2 eV. Each energy had a search for lower electronic states. rev-vdW-DF2's also tested for a magnet, and the other methods have spin only where it found one. Wavenumbers are with the slab held still, so by the reduced mass the stretch of a bond to one of its atoms is too low, by up to about half where that atom is much the lighter. Reactants and products are each at their lowest found, and apart, from runs that aren't among those timed here. Atoms count as bonded within 1.22 times the sum of their covalent radii plus 0.1 Å, and hollows of different stacking aren't told apart.", "search": "The learned potential PET-MAD began 18 scans and 40 guesses with the bonds half made, and refined the lowest, which it also tried at 24 other places. Another learned potential climbed from 32 copies of the lowest tops. DFT tried 4 of the lowest paths, and a lower one may exist. Moves between sites and conformers are taken to be faster than the step. One calculator jumped between all these structures, which is the likely cause of any warning on its trajectory's energy.", "known_errors": ["Against 15 barriers of small molecules on Ru, Rh, Ir and NiAl, derived from measurements (three are those of functionals that match molecular beams, one of them RPBE), the mean absolute error was 0.41 eV (46% of the mean size) in rev-vdW-DF2, 0.50 (55%) in r²SCAN+rVV10, 0.35 (39%) in optB88-vdW and 0.16 (18%) in RPBE. On average rev-vdW-DF2 put the 7 from the gas 0.56 eV (77%) too low, the 5 splittings on the surface 0.29 eV (31%) too low and the 3 recombinations 0.28 eV (22%) too high. In rev-vdW-DF2, 29 differences between them of over 0.2 eV (0.87 on average) were 58% off, and 86% had the right sign. So rev-vdW-DF2 missed our pass mark (0.2 eV and 25%, with differences under 50% off and 85% right in sign). RPBE met it. Trends between faces are barely tested. No measured case had a halogen, a precursor or a large ligand, or was on Mo or a silicide.", "A random 162 steps were searched again on PET-MAD alone, about three times as hard and from another seed. In rev-vdW-DF2 its top was over 0.1 eV lower (about 14% of a typical barrier) in 24, and that much higher in 11. Only 10 of the lower ones were converged saddles that lead to the products, and those were at most 0.5 eV lower.", "As a test of the program alone, VASP made r²SCAN+rVV10 single points on the same structures for 1099 steps of smaller fragments without spin. Its barriers differed from our DFT code's by a mean 0.004 eV (0.6% of their mean size), and by at most 0.03."], "outcome": "The top is a saddle that was converged on DFT's forces, with a negative curvature along its mode. DFT relaxations from its two sides gave the structures before and after it. Those could stop at 0.05 eV/Å, so either may be a shelf and no true minimum.", "reaction_energy_eV": {"rev-vdW-DF2": 0.11, "r²SCAN+rVV10": 0.09, "optB88-vdW": 0.03, "RPBE": -0.05, "range": "0.16 eV, of values near zero (0.08 eV without RPBE)", "signs": "differ, but only by RPBE's"}, "in_rev-vdW-DF2": {"apart": {"SiF*": "Si to 3 Si and 2 Ti", "F*": "F to 1 Si", "Si*": "Si to 3 Si and 2 Ti"}, "along_the_path": {"before": {"eV_against_the_top_on_the_structures_mesh": -0.86, "parting_F1–Si2_Å": 1.62, "bonded": "Si to 3 Si and 1 Ti"}, "top": {"eV_against_the_top_on_the_structures_mesh": 0.0, "parting_F1–Si2_Å": 1.9, "bonded": "F to 1 Si; Si to 3 Si and 2 Ti"}, "after": {"eV_against_the_top_on_the_structures_mesh": -0.63, "parting_F1–Si2_Å": 3.19, "bonded": "F to 1 Si; Si to 3 Si and 2 Ti"}}, "at_the_top": {"bonds_to_the_slab_Å": {"F1–Si(s)": [1.96], "Si2–Si(s)": [2.35, 2.43, 2.49], "Si2–Ti(s)": [2.6, 3.04]}, "own_bonds_Å": {"F1–Si2": 1.9}, "bader_charge_e": -0.66, "bader_charges_e": {"F1": -0.89, "Si2": 0.23}, "work_function_eV": {"clean": 4.68, "with_it": 4.84}, "d_band_centre_of_the_bonded_atoms_when_clean_eV": 1.08, "largest_move_of_a_slab_atom_Å": 0.94, "wavenumbers_cm-1": "165i 113 171 220 299 425", "structure_Å": "F1 0.00 0.00 1.92; Si2 0.12 -1.65 0.98; Si(s) -0.42 0.62 0.11; Ti(s) 1.27 -0.87 -1.73; Ti(s) -1.65 -1.62 -0.91; Si(s) 0.24 -3.27 -0.82; Si(s) 2.23 -2.50 0.39"}}, "notes_on_the_results": {"doubts": ["Si* moves an atom of the slab by 0.77 Å, so it doesn't simply lie on the face as that was cut.", "The top moves an atom of the slab by 0.94 Å, so it doesn't simply lie on the face as that was cut."]}, "run_times": ["a search for a fragment's poses with the learned potential PET-MAD (74 atoms): 121 s on 16 vCPUs (AMD EPYC).", "a search for a step's saddles with the learned potential PET-MAD (74 atoms): 383 s on 16 vCPUs (AMD EPYC).", "rev-vdW-DF2 search for a saddle and its ends in our DFT code, with the learned potential PET-MAD choosing the steps, 2 runs (74 atoms): 376 to 671 s each on 16 vCPUs (AMD EPYC).", "rev-vdW-DF2 relaxation of a slab in our DFT code (72 atoms): 25 s on 16 vCPUs (AMD EPYC).", "rev-vdW-DF2 single point on a slab in our DFT code, with a search for lower electronic states, 3 runs (72 to 74 atoms): 15 to 225 s each on 16 vCPUs (AMD EPYC).", "r²SCAN+rVV10 single point on a slab in our DFT code, with a search for lower electronic states, 2 runs (72 to 74 atoms): 68 to 149 s each on 16 vCPUs (AMD EPYC).", "optB88-vdW single point on a slab in our DFT code, with a search for lower electronic states, 2 runs (72 to 74 atoms): 23 to 50 s each on 16 vCPUs (AMD EPYC).", "RPBE single point on a slab in our DFT code, with a search for lower electronic states, 2 runs (72 to 74 atoms): 23 to 31 s each on 16 vCPUs (AMD EPYC).", "searches for saddles and their ends with a learned potential, and not DFT (74 atoms): 21 s on one shared H100.", "rev-vdW-DF2 force constants of an adsorbate by finite differences in our DFT code (74 atoms): 173 s on 16 vCPUs (AMD EPYC)."]}